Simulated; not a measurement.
{"material": "La₀.₅Y₀.₅Sc₀.₅In₀.₅O₃/SrHfO₃ on SrHfO₃(001)", "family": "junctions of perovskite oxides", "design": {"substrate": "SrHfO3", "face": "001", "first": "La0.5Y0.5Sc0.5In0.5O3", "second": "SrHfO3"}, "junction": "La₀.₅Y₀.₅Sc₀.₅In₀.₅O₃/SrHfO₃ on SrHfO₃(001)", "structure": "perovskite", "substrate": "SrHfO₃", "face": "(001)", "method": {"program": "dft", "version": "0.2.0 for most permittivities and relaxations of superlattices", "settings": "PAW at 520 eV. Each layer is relaxed in r²SCAN as a strained bulk crystal. Its band edges are those of a dielectric-dependent hybrid, which is PBE0 with its share of exact exchange set once to the inverse of the layer's electronic permittivity in r²SCAN. r²SCAN adds the shifts from a finer k-mesh and from spin–orbit coupling. The potentials at the atoms of an r²SCAN superlattice line up the two layers, whose middles are held while the interfaces relax, and the barriers are the mean of its two interfaces'."}, "check_against_measurements": {"summary": "The barrier for holes was compared with five measured junctions (Schafranek et al., 2011; Treske et al., 2015; Baniecki et al., 2017; Kim et al., 2019; Hoffmann et al., 2026), which are too few for a verdict. Two of the five are photoemission values that their authors think 0.3 and 0.4 eV too small, and two more junctions were left out since laboratories disagree. Its mean error was 0.58 eV in a value, more than the measured values' mean size of 0.34 eV, and 0.43 eV in a change between two junctions, which beats predicting no change (0.73 eV) only through one of the five. Two barriers calculated as 1.1 eV were measured as 0.16 and 0.30 eV, and one calculated as −0.54 eV as 0.15 eV. HSE06, which hadn't been chosen beforehand, did better on the same five, with 0.37 eV in a value and 0.16 eV in a change. The barrier for electrons did worse than predicting no change, with a mean error of 1.2 eV on six junctions, whose values were derived from valence offsets and gaps, or from tunnelling fits that their authors call underestimates (Kim et al., 2017 and 2019; Cho et al., 2021). Alloys and the gaps are unchecked.", "properties": {"barrier for holes": {"bar": "missed, with too few cases, an error in a change of 0.43 eV, against a bar of 0.35 and 0.73 for predicting no change, and an error in a value of 0.58 eV, against a bar of 0.17", "least_change_taken_as_resolved": "0.75 eV"}}, "failed": {"barrier for electrons": "an error in a change of 0.83 eV, against a bar of 0.13 and 0.27 for predicting no change"}}, "warnings": "An alloy is one small ordered cell, the interfaces are undoped, and the atoms don't vibrate. Whether a layer could be grown, or would relax its strain, separate or take another structure, is untested. Each bulk layer keeps a centre of inversion, so a ferroelectric is calculated unpolarised. The superlattice's free planes can polarise. In five junctions with a titanate, barring their moves in the plane changed the r²SCAN line-up by up to 0.05 eV. Relaxed in the DFT code's r²SCAN, eleven alloys' lattice constants lay from 0.1% below to 0.8% above the interpolated ones, so an alloy's strains can be out by that much. Two B cations in equal amounts are in rock-salt order, whose gap may be far from a random alloy's. The layers share an AO plane at one interface and a BO₂ plane at the other, and the barriers are the mean of the two. Those planes leave no charge even where the cations' valences differ, so any electron gas is left out.", "definitions": "The barrier for electrons is the second layer's conduction edge less the first's, and that for holes is the first's valence edge less the second's. Of the four methods, the last is the result, and the only one that the check against measurements speaks of. The substrate only sets the lattice in the plane. Strain is positive under tension, against a lattice that in an alloy is interpolated linearly between calculated ones.", "barriers_from_the_first_layer_into_the_second_eV": {"r²SCAN": {"electrons": -0.419, "holes": 0.398}, "HSE06": {"electrons": -0.313, "holes": 0.434}, "dielectric-dependent hybrid": {"electrons": -0.227, "holes": 0.534}, "that hybrid with spin–orbit coupling": {"electrons": -0.289, "holes": 0.492}}, "calculated_alignment": "staggered (type II)", "layers": [{"material": "La₀.₅Y₀.₅Sc₀.₅In₀.₅O₃", "is_an_ordered_model_of_an_alloy": true, "strains_along_the_cell_vectors_in_the_plane_percent": [1.31, 1.31], "principal_strains_in_the_plane_percent": [1.31, 1.31], "strain_along_the_growth_percent": -0.9, "mean_bonds_A": {"In–O": 2.18, "Sc–O": 2.115}, "mean_B_O_B_angles_degrees": {"in the plane": 143.7, "across the plane": 138.2}, "electronic_permittivity_r2scan": 4.4, "share_of_exact_exchange": 0.227, "orbitals_of_the_edges_r2scan": {"valence": {"O 2p": 0.95, "In 4d": 0.014, "La 5p": 0.018, "La 5d": 0.007}, "conduction": {"O 2s": 0.231, "O 2p": 0.113, "In 5s": 0.18, "Sc 3s": 0.007, "Sc 4s": 0.07, "Sc 3d": 0.04, "La 5s": 0.012, "La 6s": 0.153, "La 5d": 0.013, "La 4f": 0.043, "Y 4s": 0.006, "Y 5s": 0.121, "Y 4d": 0.013}}, "gap_eV": {"r²SCAN": 4.783, "HSE06": 5.721, "dielectric-dependent hybrid": 6.235, "that hybrid with spin–orbit coupling": 6.233}, "structure_before_relaxing_A": {"symbols": ["O", "O", "O", "O", "O", "O", "O", "O", "O", "O", "O", "O", "In", "Sc", "Sc", "In", "La", "Y", "La", "Y"], "cell": [[5.78, 0.0, 0.0], [0.0, 5.78, 0.0], [0.0, 0.0, 8.006015]], "positions": [[1.3005, 1.5895, -0.200128], [4.1905, 1.3005, 0.200128], [1.5895, 4.4795, -0.200128], [4.4795, 4.1905, 0.200128], [0.289033, 0.0, 2.001504], [2.600967, 2.89, 2.001504], [1.3005, 1.5895, 4.203135], [4.1905, 1.3005, 3.80288], [1.5895, 4.4795, 4.203135], [4.4795, 4.1905, 3.80288], [-0.289033, 0.0, 6.004511], [3.179033, 2.89, 6.004511], [0.0, 0.0, 0.0], [2.89, 2.89, 0.0], [0.0, 0.0, 4.003008], [2.89, 2.89, 4.003008], [2.89, 0.0, 2.001504], [0.0, 2.89, 2.001504], [2.89, 0.0, 6.004511], [0.0, 2.89, 6.004511]]}, "structure_after_relaxing_A": {"symbols": ["O", "O", "O", "O", "O", "O", "O", "O", "O", "O", "O", "O", "In", "Sc", "Sc", "In", "La", "Y", "La", "Y"], "cell": [[5.78, 0.0, 0.0], [-0.0, 5.78, 0.0], [0.005171, 0.013829, 7.996236]], "positions": [[1.141972, 1.825763, 7.474143], [4.010515, 1.175244, 0.474138], [1.774656, 4.618586, 7.522098], [4.643198, 3.968066, 0.522092], [0.616974, 0.37897, 2.028624], [2.117043, 3.115777, 1.968449], [1.077843, 1.779988, 4.533021], [4.05703, 1.122428, 3.564282], [1.728141, 4.671401, 4.431953], [4.707328, 4.013842, 3.463214], [5.168197, -0.365141, 5.967611], [3.668127, 2.678052, 6.027786], [0.0, -0.0, 0.0], [2.89, 2.89, -0.0], [0.002585, 0.006915, 3.998118], [2.892585, 2.896915, 3.998118], [2.938305, -0.285939, 2.007589], [-0.08116, 2.592858, 1.992806], [2.846866, 0.299769, 5.988647], [0.08633, 3.200972, 6.00343]]}}, {"material": "SrHfO₃", "is_an_ordered_model_of_an_alloy": false, "strains_along_the_cell_vectors_in_the_plane_percent": [0.0, 0.0], "principal_strains_in_the_plane_percent": [0.0, 0.0], "strain_along_the_growth_percent": -0.1, "mean_bonds_A": {"Hf–O": 2.082}, "mean_B_O_B_angles_degrees": {"in the plane": 158.0, "across the plane": 157.3}, "electronic_permittivity_r2scan": 4.08, "share_of_exact_exchange": 0.245, "orbitals_of_the_edges_r2scan": {"valence": {"O 2p": 0.979, "Hf 5p": 0.009, "Hf 4f": 0.009}, "conduction": {"O 2p": 0.023, "Hf 5d": 0.977}}, "gap_eV": {"r²SCAN": 4.762, "HSE06": 5.842, "dielectric-dependent hybrid": 6.542, "that hybrid with spin–orbit coupling": 6.437}, "structure_before_relaxing_A": {"symbols": ["O", "O", "O", "O", "O", "O", "O", "O", "O", "O", "O", "O", "Hf", "Hf", "Hf", "Hf", "Sr", "Sr", "Sr", "Sr"], "cell": [[5.78, 0.0, 0.0], [0.0, 5.78, 0.0], [0.0, 0.0, 8.174]], "positions": [[1.3005, 1.5895, -0.204354], [4.1905, 1.3005, 0.204354], [1.5895, 4.4795, -0.204354], [4.4795, 4.1905, 0.204354], [0.288995, 0.0, 2.0435], [2.601005, 2.89, 2.0435], [1.3005, 1.5895, 4.291354], [4.1905, 1.3005, 3.882646], [1.5895, 4.4795, 4.291354], [4.4795, 4.1905, 3.882646], [-0.288995, 0.0, 6.1305], [3.178995, 2.89, 6.1305], [0.0, 0.0, 0.0], [2.89, 2.89, 0.0], [0.0, 0.0, 4.087], [2.89, 2.89, 4.087], [2.89, 0.0, 2.0435], [0.0, 2.89, 2.0435], [2.89, 0.0, 6.1305], [0.0, 2.89, 6.1305]]}, "structure_after_relaxing_A": {"symbols": ["O", "O", "O", "O", "O", "O", "O", "O", "O", "O", "O", "O", "Hf", "Hf", "Hf", "Hf", "Sr", "Sr", "Sr", "Sr"], "cell": [[5.78, 0.0, 0.0], [0.0, 5.78, 0.0], [0.0, 0.0, 8.165971]], "positions": [[1.258834, 1.631939, 7.868337], [4.148834, 1.258061, 0.297634], [1.631166, 4.521939, 7.868337], [4.521166, 4.148061, 0.297634], [0.401186, 0.085236, 2.041493], [2.488814, 2.975236, 2.041493], [1.258834, 1.631939, 4.380619], [4.148834, 1.258061, 3.785352], [1.631166, 4.521939, 4.380619], [4.521166, 4.148061, 3.785352], [5.378814, -0.085236, 6.124478], [3.291186, 2.804764, 6.124478], [0.0, -0.0, 0.0], [2.89, 2.89, 0.0], [0.0, -0.0, 4.082985], [2.89, 2.89, 4.082985], [2.920669, -0.14694, 2.041493], [-0.030669, 2.74306, 2.041493], [2.859331, 0.14694, 6.124478], [0.030669, 3.03694, 6.124478]]}}], "superlattice": {"thicknesses_A": {"La₀.₅Y₀.₅Sc₀.₅In₀.₅O₃": 22.0, "SrHfO₃": 26.5}, "atoms_held": [1, 3, 6, 8, 11, 14, 17, 20, 23, 26, 29, 31, 34, 36, 39, 42, 45, 48, 51, 53, 56, 59, 63, 66, 70, 73, 76, 79, 82, 85, 89, 92, 95, 98, 102, 105, 108, 111, 115, 118], "structure_before_relaxing_A": {"symbols": ["O", "O", "O", "O", "O", "O", "O", "O", "O", "O", "O", "O", "O", "O", "O", "O", "O", "O", "O", "O", "O", "O", "O", "O", "O", "O", "O", "O", "O", "O", "O", "O", "O", "In", "In", "In", "Sc", "Sc", "Sc", "Sc", "Sc", "In", "In", "In", "La", "La", "La", "Y", "Y", "Y", "La", "La", "Y", "Y", "Y", "O", "O", "O", "O", "O", "O", "O", "O", "O", "O", "O", "O", "O", "O", "O", "O", "O", "O", "O", "O", "O", "O", "O", "O", "O", "O", "O", "O", "O", "O", "O", "O", "O", "O", "O", "O", "O", "O", "O", "Hf", "Hf", "Hf", "Hf", "Hf", "Hf", "Hf", "Hf", "Hf", "Hf", "Hf", "Hf", "Hf", "Sr", "Sr", "Sr", "Sr", "Sr", "Sr", "Sr", "Sr", "Sr", "Sr", "Sr", "Sr", "Sr"], "cell": [[5.78, 0.0, 0.0], [-0.0, 5.78, 0.0], [0.01422, 0.03803, 48.529055]], "positions": [[1.151021, 1.849964, 48.006962], [1.141972, 1.825763, 7.474143], [1.147143, 1.839592, 15.470379], [4.015686, 1.189073, 8.470374], [4.020857, 1.202902, 16.46661], [1.783705, 4.642786, 48.054917], [1.774656, 4.618586, 7.522098], [1.779827, 4.632415, 15.518334], [4.648369, 3.981895, 8.518328], [4.65354, 3.995724, 16.514564], [0.616974, 0.37897, 2.028624], [0.622145, 0.392799, 10.02486], [0.627316, 0.406628, 18.021096], [2.117043, 3.115777, 1.968449], [2.122214, 3.129606, 9.964685], [2.127385, 3.143435, 17.960921], [1.077843, 1.779988, 4.533021], [1.083014, 1.793817, 12.529257], [1.088185, 1.807646, 20.525493], [4.05703, 1.122428, 3.564282], [4.062201, 1.136257, 11.560518], [4.067372, 1.150086, 19.556754], [1.728141, 4.671401, 4.431953], [1.733312, 4.68523, 12.428189], [1.738483, 4.699059, 20.424425], [4.707328, 4.013842, 3.463214], [4.712499, 4.027671, 11.45945], [4.71767, 4.0415, 19.455686], [5.168197, 5.414859, 5.967611], [5.173368, 5.428688, 13.963847], [3.668127, 2.678052, 6.027786], [3.673298, 2.691881, 14.024022], [3.678469, 2.70571, 22.020258], [0.0, -0.0, 0.0], [0.005171, 0.013829, 7.996236], [0.010342, 0.027658, 15.992472], [2.895171, 2.903829, 7.996236], [2.900342, 2.917658, 15.992472], [0.002585, 0.006915, 3.998118], [0.007756, 0.020744, 11.994354], [0.012927, 0.034573, 19.99059], [2.892585, 2.896915, 3.998118], [2.897756, 2.910744, 11.994354], [2.902927, 2.924573, 19.99059], [2.938305, 5.494061, 2.007589], [2.943476, 5.50789, 10.003825], [2.948647, 5.521719, 18.000061], [5.69884, 2.592858, 1.992806], [5.704011, 2.606687, 9.989042], [5.709182, 2.620516, 17.985278], [2.846866, 0.299769, 5.988647], [2.852037, 0.313598, 13.984883], [0.08633, 3.200972, 6.00343], [0.091501, 3.214801, 13.999666], [0.096672, 3.22863, 21.995902], [1.273054, 1.669969, 23.733508], [1.273054, 1.669969, 31.899479], [1.273054, 1.669969, 40.06545], [4.163054, 1.296091, 24.328776], [4.163054, 1.296091, 32.494747], [4.163054, 1.296091, 40.660718], [4.148834, 1.258061, 0.297634], [1.645386, 4.559969, 23.733508], [1.645386, 4.559969, 31.899479], [1.645386, 4.559969, 40.06545], [4.535386, 4.186091, 24.328776], [4.535386, 4.186091, 32.494747], [4.535386, 4.186091, 40.660718], [4.521166, 4.148061, 0.297634], [0.415406, 0.123266, 26.072635], [0.415406, 0.123266, 34.238606], [0.415406, 0.123266, 42.404577], [2.503034, 3.013266, 26.072635], [2.503034, 3.013266, 34.238606], [2.503034, 3.013266, 42.404577], [1.273054, 1.669969, 28.411761], [1.273054, 1.669969, 36.577732], [1.273054, 1.669969, 44.743703], [4.163054, 1.296091, 27.816494], [4.163054, 1.296091, 35.982465], [4.163054, 1.296091, 44.148436], [1.645386, 4.559969, 28.411761], [1.645386, 4.559969, 36.577732], [1.645386, 4.559969, 44.743703], [4.535386, 4.186091, 27.816494], [4.535386, 4.186091, 35.982465], [4.535386, 4.186091, 44.148436], [5.393034, 5.732794, 21.989649], [5.393034, 5.732794, 30.15562], [5.393034, 5.732794, 38.321591], [5.393034, 5.732794, 46.487562], [3.305406, 2.842794, 30.15562], [3.305406, 2.842794, 38.321591], [3.305406, 2.842794, 46.487562], [0.01422, 0.03803, 24.031142], [0.01422, 0.03803, 32.197113], [0.01422, 0.03803, 40.363084], [2.90422, 2.92803, 24.031142], [2.90422, 2.92803, 32.197113], [2.90422, 2.92803, 40.363084], [2.89, 2.89, 0.0], [0.01422, 0.03803, 28.114127], [0.01422, 0.03803, 36.280098], [0.01422, 0.03803, 44.446069], [2.90422, 2.92803, 28.114127], [2.90422, 2.92803, 36.280098], [2.90422, 2.92803, 44.446069], [2.934889, 5.67109, 26.072635], [2.934889, 5.67109, 34.238606], [2.934889, 5.67109, 42.404577], [5.763551, 2.78109, 26.072635], [5.763551, 2.78109, 34.238606], [5.763551, 2.78109, 42.404577], [2.873551, 0.18497, 21.989649], [2.873551, 0.18497, 30.15562], [2.873551, 0.18497, 38.321591], [2.873551, 0.18497, 46.487562], [0.044889, 3.07497, 30.15562], [0.044889, 3.07497, 38.321591], [0.044889, 3.07497, 46.487562]]}, "structure_after_relaxing_A": {"symbols": ["O", "O", "O", "O", "O", "O", "O", "O", "O", "O", "O", "O", "O", "O", "O", "O", "O", "O", "O", "O", "O", "O", "O", "O", "O", "O", "O", "O", "O", "O", "O", "O", "O", "In", "In", "In", "Sc", "Sc", "Sc", "Sc", "Sc", "In", "In", "In", "La", "La", "La", "Y", "Y", "Y", "La", "La", "Y", "Y", "Y", "O", "O", "O", "O", "O", "O", "O", "O", "O", "O", "O", "O", "O", "O", "O", "O", "O", "O", "O", "O", "O", "O", "O", "O", "O", "O", "O", "O", "O", "O", "O", "O", "O", "O", "O", "O", "O", "O", "O", "Hf", "Hf", "Hf", "Hf", "Hf", "Hf", "Hf", "Hf", "Hf", "Hf", "Hf", "Hf", "Hf", "Sr", "Sr", "Sr", "Sr", "Sr", "Sr", "Sr", "Sr", "Sr", "Sr", "Sr", "Sr", "Sr"], "cell": [[5.78, 0.0, 0.0], [0.0, 5.78, 0.0], [0.01422, 0.03803, 48.529055]], "positions": [[1.203019, 1.827414, 48.205052], [1.141972, 1.825763, 7.474143], [1.146529, 1.831604, 15.462538], [4.015686, 1.189073, 8.470374], [4.001426, 1.18893, 16.465795], [1.871324, 4.703448, 48.227141], [1.774656, 4.618586, 7.522098], [1.767683, 4.626772, 15.516089], [4.648369, 3.981895, 8.518328], [4.637862, 4.000805, 16.565604], [0.601339, 0.359666, 2.053194], [0.622145, 0.392799, 10.02486], [0.617845, 0.407624, 18.033751], [2.151518, 3.098721, 1.980851], [2.122214, 3.129606, 9.964685], [2.118407, 3.144059, 17.962388], [1.088381, 1.788216, 4.533638], [1.083014, 1.793817, 12.529257], [1.036722, 1.831136, 20.490441], [4.068947, 1.138798, 3.564337], [4.062201, 1.136257, 11.560518], [4.060518, 1.172788, 19.557991], [1.744331, 4.683827, 4.42321], [1.733312, 4.68523, 12.428189], [1.634213, 4.619963, 20.449211], [4.713088, 4.017166, 3.450043], [4.712499, 4.027671, 11.45945], [4.699933, 4.036787, 19.553671], [5.167904, 5.411308, 5.970239], [5.173368, 5.428688, 13.963847], [3.675561, 2.679505, 6.034245], [3.673298, 2.691881, 14.024022], [3.625854, 2.817997, 22.061737], [0.029508, -0.014457, -0.007571], [0.005171, 0.013829, 7.996236], [0.003421, 0.029066, 16.001536], [2.895171, 2.903829, 7.996236], [2.889856, 2.914571, 16.002535], [0.001748, 0.002818, 4.002062], [0.007756, 0.020744, 11.994354], [0.012987, 0.056924, 20.011681], [2.90969, 2.912066, 4.014551], [2.897756, 2.910744, 11.994354], [2.86734, 2.908944, 20.003307], [2.92609, 5.537492, 2.004955], [2.943476, 5.50789, 10.003825], [2.941576, 5.522786, 18.016877], [5.696208, 2.568573, 1.983512], [5.704011, 2.606687, 9.989042], [5.698333, 2.625947, 18.042063], [2.846805, 0.304952, 5.992837], [2.852037, 0.313598, 13.984883], [0.091461, 3.199058, 6.009288], [0.091501, 3.214801, 13.999666], [0.090097, 3.283976, 21.884551], [1.15119, 1.787739, 23.554446], [1.273054, 1.669969, 31.899479], [1.272397, 1.670104, 40.057673], [4.088158, 1.277077, 24.367674], [4.163054, 1.296091, 32.494747], [4.160839, 1.299726, 40.654449], [4.098844, 1.292476, 0.509559], [1.576041, 4.540831, 23.635092], [1.645386, 4.559969, 31.899479], [1.642178, 4.560691, 40.061019], [4.488745, 4.224576, 24.414049], [4.535386, 4.186091, 32.494747], [4.530111, 4.189356, 40.656265], [4.608665, 4.010587, 0.501154], [0.441164, 0.165186, 26.041226], [0.415406, 0.123266, 34.238606], [0.41258, 0.130511, 42.398927], [2.475052, 3.004992, 26.05162], [2.503034, 3.013266, 34.238606], [2.492616, 3.011361, 42.397739], [1.282542, 1.670352, 28.41523], [1.273054, 1.669969, 36.577732], [1.268114, 1.678471, 44.73928], [4.175651, 1.315396, 27.808777], [4.163054, 1.296091, 35.982465], [4.156623, 1.310793, 44.128231], [1.642306, 4.564186, 28.39172], [1.645386, 4.559969, 36.577732], [1.637322, 4.563993, 44.72664], [4.525445, 4.207314, 27.796705], [4.535386, 4.186091, 35.982465], [4.517915, 4.197506, 44.117353], [5.274514, 5.518913, 22.033542], [5.399998, 5.735821, 30.14427], [5.393034, 5.732794, 38.321591], [5.340471, 5.691052, 46.453198], [3.301934, 2.853548, 30.146785], [3.305406, 2.842794, 38.321591], [3.327205, 2.828198, 46.488974], [-0.034158, 0.086648, 23.996837], [0.01422, 0.03803, 32.197113], [0.012258, 0.040045, 40.36472], [2.915595, 2.960795, 24.004852], [2.90422, 2.92803, 32.197113], [2.900899, 2.929638, 40.359181], [2.847799, 2.895749, -0.025986], [0.019884, 0.049053, 28.097141], [0.01422, 0.03803, 36.280098], [-0.001359, 0.049463, 44.449562], [2.90061, 2.930253, 28.100343], [2.90422, 2.92803, 36.280098], [2.898363, 2.941744, 44.429327], [2.941159, 5.665765, 26.101326], [2.934889, 5.67109, 34.238606], [2.92722, 5.677854, 42.394117], [5.753209, 2.803815, 26.059155], [5.763551, 2.78109, 34.238606], [5.757504, 2.784966, 42.398943], [2.851798, 0.27819, 21.971718], [2.874021, 0.183725, 30.152798], [2.873551, 0.18497, 38.321591], [2.862111, 0.226323, 46.420553], [0.044697, 3.077277, 30.151697], [0.044889, 3.07497, 38.321591], [0.032174, 3.117185, 46.461532]]}}, "run_times": ["r²SCAN relaxation of a strained layer in the DFT code, 4 runs (20 atoms): 47 to 144 s each on 16 vCPUs (Intel Xeon).", "r²SCAN bands and permittivity of a strained layer in the DFT code, 2 runs (20 atoms): 124 to 149 s each on 16 vCPUs (Intel Xeon).", "r²SCAN, HSE06, dielectric-dependent hybrid and spin–orbit levels of a strained layer in the DFT code, 2 runs (20 atoms): 177 to 197 s each on 16 vCPUs (AMD EPYC, Intel Xeon).", "r²SCAN relaxation of the superlattice (120 atoms): 933 s on 16 vCPUs (Intel Xeon)."]}